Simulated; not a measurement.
{"formula": "RbAg3S2", "space_group": "C2/m", "property": "point defect", "of": {"defect": "F on S's site", "site": ["S", "4i", 0.1967, 0, 0.704]}, "method": {"name": "HSE06 supercell at one k-point, with the atoms held where r²SCAN left them after a search in PBEsol, and corrected for its size", "program": "VASP 6.6.1, with our DFT code for the band gap and the permittivities, and pydefect 0.10.1 for the correction"}, "notes": ["The remaining notes are on the crystal's structure and ground state.", "r²SCAN puts Cu's and Ag's filled d levels too high, so such a compound's gap is typically 0.6 to 1.1 eV too narrow, and can close."], "caution": "Some of these results are doubtful; see the notes after them.", "values": {"host_band_gap_eV": 1.15, "stable_charges": [1, -1], "transition_levels": [{"charges": "+1/-1", "above_valence_band_eV": 0.62, "below_conduction_band_eV": 0.53}]}, "structure": {"cell": {"a": 16.073, "b": 4.298, "c": 8.858, "beta": 114.34}, "sites": [["Rb", "4i", 0.1329, 0, 0.0414], ["Ag", "4i", 0.0604, 0, 0.4054], ["Ag", "4i", 0.3111, 0, 0.5865], ["Ag", "4i", 0.4025, 0, 0.3493], ["S", "4i", 0.1967, 0, 0.704], ["S", "4i", 0.4805, 0, 0.773]], "relaxed_in": "r²SCAN", "starting_structure": "a calculated one from the Materials Project"}, "ground_state": {"method": "r²SCAN", "program": "our DFT code", "energy_above_hull_meV_per_atom": 9, "magnetic_order": "none"}, "notes_on_the_results": {"notes": ["Charges from +1 to −1 were calculated, in a supercell of 48 atoms whose images lie 9.8 Å apart. There, at one mean-value k-point, away from Γ, VASP relaxed 13 defect structures with PBEsol, and then, with r²SCAN, the best at each charge that the defect held. A relaxation stops, often at its first step in the second functional, once it is predicted to gain under 4 meV more in the first or 8 meV in the second, and that gain is counted. One that runs out of steps may have up to 50 meV left. The size correction (after Kumagai and Oba) uses a static permittivity of 10.2 to 16.2 by axis. Of two sites it is on the one that is lowest at a charge of +1, by 0.05 eV in PBEsol. Its other charges were started only there, and on another site its levels may differ.", "VASP then ran HSE06 on three of the defect's structures and on the perfect cell, with the atoms held. Those are the states that were stable in r²SCAN or might become so, and the hybrid hasn't tested any other charge. The valence-band top is the perfect cell's highest level, moved by r²SCAN's step from its k-point to the true top, and the gap of 1.1 eV is HSE06's by our DFT code.", "As the Fermi level rises through the gap, the defect's charge goes from +1 to −1. (+1/−1) lies 0.62 eV above the valence-band top and 0.53 eV below the conduction-band bottom. It takes more than one electron at once (negative U), and there the charge 0 lies 0.14 eV higher.", "Counting from the valence-band top, the study from r²SCAN's energies, in the same gap, has (+1/−1) at 0.62 eV.", "At a charge of +1, it has 1 Ag at 2.37 Å and 3 Rb at 2.82 Å, where S had 6 Ag at 2.46 to 3.32 Å and 2 Rb at 3.48 Å (of which 5 Ag are now 3.32 to 3.97 Å away), and lies 0.8 Å off the site. At a charge of −1, it has 1 Ag at 2.20 Å and 3 Rb at 2.67 Å, where S had 6 Ag at 2.46 to 3.32 Å and 2 Rb at 3.48 Å (of which 5 Ag are now 3.79 to 4.80 Å away), and lies 2.0 Å off the site, and one Ag atom has moved 2.1 Å towards the defect's site.", "Not every starting structure settled in the search for a distortion that traps an electron at a charge of +1, so a lower state at a charge of 0 may have been missed.", "At a charge of −1 it has moved so far that it is really an interstitial beside a vacancy. Only the nearest neighbours are listed, so longer bonds may be left out.", "The remaining notes are on the crystal's structure and ground state.", "Another structure of this formula, one from OQMD in space group P-3m1, lies 6 meV per atom below the crystal."], "on_the_method": {"known_error": "Twenty donors' levels were 0.13 eV from measured ones on average, but the eight deeper than 0.1 eV were 0.3 off and the worst 1.2."}}, "run_times": {"this_property": ["Our DFT code, r²SCAN single point (12 atoms, 36 k-points): 8 s on 4 vCPUs (AMD EPYC).", "Our DFT code, HSE06 single point with band energies (12 atoms, 60 k-points, bands at 3 k-points): 2.3 min on 16 vCPUs (AMD EPYC).", "Our DFT code, r²SCAN single point with band energies (12 atoms, 80 k-points, bands at 4 k-points): 14 s on 4 vCPUs (AMD EPYC).", "Our DFT code, r²SCAN DFPT Γ-point phonons, permittivity and Born charges with their ground state (12 atoms, 144 k-points, 576-point k-mesh for the density and further k-points of its own for the field's response): 3.9 min on 16 vCPUs (AMD EPYC).", "pydefect, finite-size charge corrections, 14 runs: 2 to 3 s each on 4 vCPUs, summing to 31 s.", "Its runs, timed or not, include those on the perfect crystal, and the semilocal search for the defect's structures."]}}